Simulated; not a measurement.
{"formula": "AcPdTeO6", "space_group": "P-31c", "property": "relaxed structure and formation energy", "method": {"name": "r²SCAN", "program": "dft", "known_error": "On oxides and halides in our tests, it missed measured formation enthalpies by 0.07 eV per atom and volumes by 1% on average."}, "notes": ["A learned potential took the relaxation's first steps, and DFT finished it. No distortion of lower symmetry was looked for, except any that an order of spins or orbitals brings, so the crystal may be unstable against one.", "The values with spin–orbit coupling rest on a further run, with no atom moved and the spins started along c. All the others leave it out.", "The hull is built from a list of measured and predicted phases of these elements, in the same method. Most of those were relaxed by a learned potential and then loosely by DFT, which in a few left the potential's cell as it was.", "In our tests the cohesive energies of 22 transition metals missed by 0.4 eV per atom on average, and a compound carries its elements' errors in proportion.", "The formation energy is relative to fcc Pd (ferromagnetic in r²SCAN, unlike the real metal; the moments lower that metal by about 10 meV per Pd atom), fcc Ac, trigonal Te and O₂ molecules.", "Our list of phases has no other structure of this formula, so none was compared.", "Actinium has no stable isotope, so this crystal is radioactive.", "Its gap is called direct or indirect in the zone of the magnetic cell, which is twice as large as the crystal's primitive cell and folds its bands.", "r²SCAN can choose the wrong magnetic order, or give one to a crystal that really has none."], "caution": "Some of these results are doubtful; see the notes after them.", "values": {"formation_energy_eV_per_atom": -1.745, "energy_above_hull_meV_per_atom": 13, "cohesive_energy_eV_per_atom": 4.74, "band_gap_eV": 0.74, "gap_is_direct": true, "least_direct_gap_eV": 0.74, "density_g_per_cm3": 7.0, "volume_Å3_per_atom": 14.68, "magnetic_order": "antiferromagnetic", "kind_of_order_is_decided_in_this_method": true, "net_moment_μB_per_formula_unit": 0.0, "formation_energy_with_spin_orbit_eV_per_atom": -1.737, "band_gap_with_spin_orbit_eV": 0.74, "dimensions_of_bonding": 3, "is_polar": false, "nearest_neighbours_Å": {"Te–O": 1.93, "Pd–O": 2.1, "Ac–O": 2.53}, "neighbours": {"Pd": "6 O at 2.10 Å [PdO₆ octahedron, angles 77 to 95°]", "Ac": "6 O at 2.53 Å [AcO₆ octahedron, angles 85 to 95°]", "Te": "6 O at 1.93 Å [TeO₆ octahedron, angles 85 to 94°]", "O": "1 Te at 1.93 Å, 1 Pd at 2.10 Å (Te–O–Pd 99°) and 1 Ac at 2.53 Å"}, "lowest_mixture_of_other_formulas": [{"formula": "Ac2Te2O9", "space_group": "P-1", "share_of_atoms": 0.722, "formation_energy_eV_per_atom": -2.238, "structure_is_by_analogy": true}, {"formula": "Pd2O3", "space_group": "Cmmm", "share_of_atoms": 0.278, "formation_energy_eV_per_atom": -0.51, "structure_is_from": "OQMD"}], "energy_above_that_mixture_meV_per_atom": 13}, "structure": {"cell": {"a": 5.339, "c": 10.706}, "sites": [["Pd", "2c", "1/3", "2/3", 0.25], ["Ac", "2b", 0, 0, 0], ["Te", "2d", "2/3", "1/3", 0.25], ["O", "12i", 0.024, 0.3824, 0.6468]], "relaxed_in": "r²SCAN", "before_relaxation": {"source": "a calculated one from the Alexandria database", "space_group": "P-31c", "cell": {"a": 5.403, "c": 10.714}, "sites": [["Pd", "2c", "1/3", "2/3", 0.25], ["Ac", "2b", 0, 0, 0], ["Te", "2d", "2/3", "1/3", 0.25], ["O", "12i", 0.0234, 0.382, 0.6454]]}}, "notes_on_the_results": {"notes": ["Through its 6 O, Pd shares edges with 3 Te, and corners with 6 Ac. Through its 6 O, Ac shares corners with 6 Pd and 6 Te. Through its 6 O, Te shares edges with 3 Pd, and corners with 6 Ac.", "A distortion to a lower symmetry strains the crystal by up to 1.7% and shifts atoms by up to 0.09 Å, which is averaged out in the structure that is given. Before that averaging, Pd has 6 O (2 at 2.00, 2 at 2.13 and 2 at 2.19 Å).", "Without a U, the gap in r²SCAN of a compound with moments on an open d shell can be several times too narrow."]}, "run_times": {"relaxation_and_ground_state": ["The learned potential PET-MAD, first guess at the structure, which DFT may not use (18 atoms): 12 s on 4 vCPUs (Intel Xeon).", "r²SCAN single point, 10 runs (18 atoms): from 18 s (75 k-points, light settings) to 82 s (50 k-points, spin-polarised, light settings) on 4 vCPUs (Intel Xeon), summing to 8.6 min.", "r²SCAN single point, 15 runs (spin-polarised): from 8 s (18 atoms, 72 k-points, light settings) to 70 s (36 atoms, 36 k-points, light settings) on 16 vCPUs, summing to 7.4 min.", "r²SCAN relaxation, 2 runs (18 atoms, spin-polarised): 2.9 min (196 k-points, 6 steps) and 7.8 min (144 k-points, 14 steps) on 16 vCPUs (Intel Xeon).", "r²SCAN single point with band energies, 4 runs (36 atoms, spin-polarised): from 57 s (72 k-points, bands at 37 k-points) to 93 s (72 k-points, bands at 15 k-points) on 16 vCPUs, summing to 5.0 min.", "r²SCAN+SOC single point with band energies (36 atoms, 24 k-points, bands at 13 k-points): 13 min on 16 vCPUs (Intel Xeon).", "Together these used 10 vCPU-hours."]}}